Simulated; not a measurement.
{"formula": "GdCuO2", "space_group": "P6_3/mmc", "property": "altermagnetism and spin splitting", "method": {"name": "r²SCAN", "program": "dft", "known_error": "Its classing of a given order agreed with a second analysis for all 137 antiferromagnets in our tests, so it is as sure as the calculated order and structure."}, "notes": ["These values belong to the calculated collinear order, which may well not be the real one, and another order would have others.", "The remaining notes are on the crystal's structure and ground state.", "r²SCAN binds monovalent Cu in oxides too weakly against divalent Cu and the metal, by about 0.1 eV for each Cu atom in our test against measurement. So it makes Cu₂O unstable against CuO and Cu, though the real one is stable.", "The gap in r²SCAN is typically 20 to 30% too narrow, by our tests.", "r²SCAN can choose the wrong magnetic order, or give one to a crystal that really has none."], "values": {"is_altermagnet": false, "largest_spin_moment_within_a_sphere_μB": 6.86, "best_other_order_less_best_altermagnet_meV_per_magnetic_atom": -4.2}, "structure": {"cell": {"a": 3.612, "c": 11.331}, "sites": [["Gd", "2a", 0, 0, 0], ["Cu", "2c", "1/3", "2/3", 0.25], ["O", "4f", "1/3", "2/3", 0.0909]], "relaxed_in": "r²SCAN", "starting_structure": "a calculated one from the Open Quantum Materials Database"}, "ground_state": {"method": "r²SCAN", "program": "dft", "energy_above_hull_meV_per_atom": 21, "magnetic_order": "antiferromagnetic"}, "notes_on_the_results": {"notes": ["In the calculated order, spins are opposed in 2/3 of the Gd–Gd pairs at 3.61 Å. The real crystal's pattern can be another.", "It isn't an altermagnet, since a translation takes one spin's atoms to the other's, which makes the two spins' bands the same at every k-point. Of the orders that were searched, the best altermagnet lies 4.2 meV per Gd higher. That compares the best order of each sort on the structure and k-points of the search's rougher runs, and so leaves out what each gains by relaxing."]}}